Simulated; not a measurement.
{"formula": "Rb2Co2PaO6", "space_group": "Cm", "property": "band gap", "method": {"name": "HSE06, without phonons or spin–orbit coupling, but for the values that name the coupling", "program": "dft", "known_error": "In our tests on 44 magnetic insulators of 3d metals, HSE06 missed the measured gap, mostly an edge of absorption, by 0.7 eV on average, and was usually too wide."}, "notes": ["The least direct gap is taken within one spin.", "HSE06's band edges were sought on its k-mesh, at points where the ground state's bands lie at or near their edges, and where its own levels pointed to a narrower gap. So a place that symmetry doesn't fix is usually taken from those bands, and is only rough.", "That is with the moments along c, and is only an estimate, since a magnet's band edges may be other states in the two methods.", "Coordinates of k are in the reciprocal axes of the conventional cell.", "The remaining notes are on the crystal's structure and ground state.", "Few compounds of Pa have been made, so a missing competing phase is likelier than usual.", "r²SCAN+U can choose the wrong magnetic order, or give one to a crystal that really has none.", "With a U, an order of the d orbitals can distort a crystal far more than it really does."], "values": {"band_gap_eV": 2.25, "gap_type": "between opposite spins", "valence_top_at": "zone-boundary point k = (1, 0, 0)", "conduction_bottom_at": "near k = (0, 0.67, 0)", "least_direct_gap_eV": 2.84, "least_direct_gap_at": "near k = (1, 0.39, −0.44)", "band_gap_with_spin_orbit_eV": 2.2, "sizes_of_the_largest_moments_within_atomic_spheres_μB": {"Co": 2.8, "O": 0.26}}, "structure": {"cell": {"a": 10.704, "b": 6.071, "c": 6.997, "beta": 121.76}, "sites": [["Rb", "2a", 0, 0, 0], ["Rb", "2a", 0.4309, 0, 0.2841], ["Co", "2a", 0.6219, 0, 0.8751], ["Co", "2a", 0.8046, 0, 0.4021], ["Pa", "2a", 0.2201, 0, 0.6515], ["O", "2a", 0.4536, 0, 0.8785], ["O", "2a", 0.9743, 0, 0.4142], ["O", "4b", 0.2125, 0.2463, 0.8559], ["O", "4b", 0.2276, 0.248, 0.4192]], "relaxed_in": "r²SCAN+U (U = 2.3 eV on Co)", "starting_structure": "a calculated one from the Alexandria database"}, "ground_state": {"method": "r²SCAN+U", "program": "dft", "energy_above_hull_meV_per_atom": 110, "band_gap_eV": 1.39, "band_gap_with_spin_orbit_eV": 1.35, "magnetic_order": "ferrimagnetic"}, "notes_on_the_results": {"notes": ["The valence top is in the majority spin, and the conduction bottom in the other.", "The gap with spin–orbit coupling is HSE06's, less the 0.05 eV that the coupling takes from the gap in r²SCAN+U on this structure.", "The remaining notes are on the crystal's structure and ground state.", "The crystal's relaxation began in space group C2/m with 11 atoms in the primitive cell, and didn't keep that symmetry."]}, "run_times": {"this_property": ["HSE06 single point with band energies (11 atoms, 36 k-points, bands at 7 k-points, spin-polarised): 3.2 min on 16 vCPUs (Intel Xeon)."]}}